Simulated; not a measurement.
{"formula": "Rb3Sr(BO3)2", "space_group": "P-3m1", "property": "Bader charges", "method": {"name": "r²SCAN, with Bader's analysis of the density", "program": "our DFT code", "known_error": "In our tests on over 100 crystals, our DFT code's and VASP's mean charges of an element differed by 0.01 e in the median, and by about 0.3 e at most, in perchlorates, where our DFT code's match a calculation with all the electrons."}, "notes": ["A Bader charge is not an oxidation state: in a salt it's usually smaller, and in an alloy it also counts how the atoms share the space.", "Our own script averages the atoms' charges, and gives any maximum of the density on a bond between two like atoms of a non-metal or metalloid to those atoms.", "Electrons between the atoms, as in an electride, count as an atom's unless the density has a maximum there.", "The remaining notes are on the crystal's structure and ground state.", "r²SCAN can give a metal moments that are too large, or that the real one lacks, and can choose the wrong order."], "caution": "The crystal's structure or ground state is in some doubt; see the notes after the results.", "values": {"mean_charges_e": {"Rb": 0.86, "Sr": 1.65, "B": 2.4, "O": -1.5}, "mean_basin_volumes_Å3": {"Rb": 26.4, "Sr": 16.7, "B": 1.7, "O": 18.5}}, "structure": {"cell": {"a": 5.861, "c": 7.133}, "sites": [["Rb", "1a", 0, 0, 0], ["Rb", "2d", "1/3", "2/3", 0.2679], ["Sr", "1b", 0, 0, 0.5], ["B", "2d", "1/3", "2/3", 0.7121], ["O", "6i", 0.1979, 0.8021, 0.7102]], "relaxed_in": "r²SCAN", "starting_structure": "a calculated one from the Alexandria database"}, "ground_state": {"method": "r²SCAN", "program": "our DFT code", "energy_above_hull_meV_per_atom": 29, "magnetic_order": "ferromagnetic", "kind_of_order_is_decided_in_this_method": false}, "notes_on_the_results": {"notes": ["The remaining notes are on the crystal's structure and ground state.", "The magnetic order is undecided, since a rougher run with opposed spins, which are slight within the atomic spheres, ended near or below parallel spins and wasn't followed up.", "The ground state's Fermi level lies about 0.2 eV above a gap of about 0.3 eV, with 1 electron between them for every 12 atoms, and about 0.3 eV below a gap of about 3.3 eV, with 1 hole between them for every 12 atoms. The crystal's carriers and moments are those of holes in its anions' p bands. A functional without exact exchange spreads such holes too far, and so can a hybrid on the same symmetric structure. A real crystal would probably trap them, on single anions or in bonds between two, and not be a magnetic metal."]}, "run_times": {"this_property": ["Our DFT code, r²SCAN single point with Bader charges (12 atoms, 525 k-points, spin-polarised): 20 s on 16 vCPUs (Intel Xeon)."]}}